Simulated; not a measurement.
{"material": "amorphous SiO₂/largely crystalline HfO₂ with an oxide layer of 75% V and 25% Y", "family": "dipole layers between amorphous silica and largely crystalline hafnia", "design": {"dopant": "V", "codopant": "Y", "share": 25}, "added_cations_1e14_per_cm2": {"V": 5.44, "Y": 1.81}, "method": "Learned potentials made this structure. NEP89 quenched the two films, and PET-MAD relaxed them, and then, with every mass set to 25 u, melted the middle of the stack at 5000 K, held it at 3200 K for 4.5 ps, cooled it to 1400 K in 9 ps and then to 100 K, and relaxed it. r²SCAN at 500 eV (PAW, Γ point, dipole correction) then relaxed it for up to 12 steps, towards 0.12 eV/Å. Atoms tagged 0 stayed where the potentials put them, and those tagged 2 moved as one body. The undoped stacks' and crystalline oxides' values were calculated beforehand in the DFT code, with the same PAW files. A threshold shift is the vacuum step of a blank, which is the same stack with a layer of HfO₂, less this stack's.", "check_against_measurements": "This method missed its check: for six elements, differences between mean shifts were 0.32 V off, where 0.25 was allowed and predicting no change gives 0.44. That supports a large change's direction, and not its size. The other quantities are unchecked. No measured shift was compared for V. Measured with Y alone, in other stacks: −0.14 V for 0.1 nm of its oxide, and −0.22 V for 0.7 nm (Zheng et al., IEEE Transactions on Electron Devices, 2022).", "limits": "There is no silicon channel, gate metal or fixed charge, and the layer was put at the interface by hand. The potentials have no explicit long-range electrostatics. PET-MAD's energies favour large dipoles more than r²SCAN's do, so it probably exaggerates differences between layers. The slab's free faces can set its gap. The melt's height is fixed by an assumed volume for each oxide, which the added thickness mostly repeats.", "note": "This is one small glass. Its step scatters from glass to glass by 0.6 to 1.2 V, depending on the layer, so only the mean of many is a prediction. A state's shares are as the DFT code divides it among the atoms, and another division would give other shares.", "zero_of_the_shifts": "The blank only adds HfO₂ to HfO₂, which should shift nothing, yet its vacuum step lies 0.26 ± 0.05 V from that of the stack with no layer, for an unknown cause. So the zero of these shifts is unsure by about that much, and those from the blank were mostly more negative than the measured ones.", "threshold_shift_of_all_cells_V": {"mean": -0.318, "standard_error": 0.074, "cells": 126, "mean_from_the_stack_with_no_layer": -0.05}, "r2SCAN": {"vacuum_step_hafnia_less_silica_eV": -1.831, "slab_gap_eV": 2.254, "highest_filled_state_shares": {"Si": 0.03, "O": 0.95, "Hf": 0.02, "Y": 0.0, "V": 0.0}, "lowest_empty_state_shares": {"Si": 0.0, "O": 0.27, "Hf": 0.04, "Y": 0.0, "V": 0.69}, "threshold_shift_V": -0.144, "largest_force_left_eV_per_angstrom": 0.082, "dopants": {"V": {"effective_coordination_number": 3.74, "oxygen_bond_angstrom": 1.718, "share_of_its_oxygens_on_Si": 0.04, "share_of_its_oxygens_on_Hf": 0.78}, "Y": {"effective_coordination_number": 6.22, "oxygen_bond_angstrom": 2.323, "share_of_its_oxygens_on_Si": 0.25, "share_of_its_oxygens_on_Hf": 0.58}}, "Si_O_Si_bridges": 45, "oxygens_on_one_Si": 6, "O_O_bonds": 0}, "structure_from_the_learned_potentials": {"cell_angstrom": [10.5, 10.5, 30.0], "elements": "Si Si O O O Si O Si Si O O Si O O Si O O O O O O Si O O Si Si Si Si O O O Si O O O O Si O Si O O O O O Si O O O Si O O Si O Si O O Si O O O Si O Si O O O O O Si O Si O O O O Hf O Hf O Hf O O Hf O Hf Hf O O Hf O O O Hf O Hf O Hf O O O Hf O Hf O Hf Hf O Hf O O O O O O O O O O O O Hf O O O O Hf Hf O O Hf O O O Hf Hf Hf O Hf O O Hf O O O O O Y V O V V O O V O V O O O V O O O O O O Y O O O", "tags": "01101100010001111011011010111101100111011111110010010011101000001100010021211111222212222112121221111122111221211121212122121212122221222111221111111111111111111111111111", "positions_angstrom": [[5.265, 9.789, 6.32], [7.615, 5.724, 9.346], [1.64, 6.114, 13.66], [4.364, 3.748, 6.725], [8.729, 5.267, 10.468], [1.216, 6.462, 12.174], [2.082, 4.79, 7.375], [4.171, 7.804, 8.333], [0.012, 1.104, 7.047], [5.089, 7.291, 12.2], [4.382, 6.175, 8.053], [0.307, 8.926, 6.055], [2.952, 1.602, 7.53], [10.046, 1.26, 13.425], [9.202, 8.209, 11.546], [8.293, 3.209, 13.202], [6.773, 5.259, 12.326], [5.263, 8.869, 7.697], [10.034, 3.082, 11.304], [9.568, 9.65, 12.167], [6.665, 4.502, 8.846], [3.857, 8.026, 11.442], [1.792, 2.925, 9.276], [0.81, 10.486, 6.159], [0.248, 10.386, 12.979], [8.231, 9.89, 6.292], [1.784, 9.215, 15.552], [6.556, 6.756, 11.754], [3.347, 3.784, 13.486], [1.439, 0.278, 11.973], [0.596, 0.721, 8.545], [7.016, 3.657, 12.365], [0.324, 3.648, 13.817], [3.448, 6.298, 5.684], [4.139, 8.991, 5.394], [7.752, 7.772, 12.147], [2.96, 0.352, 11.49], [6.972, 2.958, 10.882], [2.056, 1.378, 8.863], [3.762, 9.548, 11.962], [9.261, 8.233, 9.913], [0.946, 9.499, 14.183], [6.591, 6.703, 10.133], [5.678, 3.054, 13.115], [10.166, 4.48, 10.471], [3.719, 1.64, 12.042], [1.498, 8.148, 5.264], [10.365, 4.466, 8.852], [9.845, 2.79, 12.921], [6.758, 9.815, 5.634], [2.825, 8.132, 7.475], [5.846, 3.423, 9.789], [8.307, 6.558, 8.145], [2.994, 7.885, 5.867], [4.147, 8.101, 9.872], [2.897, 0.474, 9.877], [4.213, 3.141, 12.3], [8.932, 0.849, 6.684], [10.32, 7.256, 12.176], [9.318, 9.075, 5.366], [3.603, 5.219, 6.945], [0.397, 2.699, 6.936], [4.455, 2.186, 7.331], [5.073, 0.924, 6.494], [4.587, 3.825, 10.826], [0.923, 5.247, 11.132], [5.297, 2.321, 8.73], [10.45, 8.149, 7.474], [1.056, 3.74, 8.045], [2.425, 7.335, 11.563], [9.045, 8.014, 8.303], [8.076, 9.159, 7.725], [2.025, 5.767, 24.676], [3.761, 4.753, 18.993], [9.02, 5.766, 24.673], [1.729, 4.554, 14.849], [0.113, 8.504, 18.573], [3.665, 5.888, 20.605], [3.524, 5.199, 15.753], [7.541, 0.488, 20.434], [9.014, 2.957, 24.732], [2.019, 0.516, 24.682], [0.272, 1.808, 24.31], [0.275, 0.554, 22.726], [8.788, 3.761, 19.274], [9.027, 9.646, 23.213], [9.025, 0.518, 24.684], [0.271, 3.281, 22.924], [3.772, 7.056, 24.308], [8.435, 4.073, 17.054], [6.783, 2.23, 15.712], [5.522, 8.206, 24.735], [7.499, 6.428, 20.757], [5.518, 0.516, 24.669], [10.306, 6.827, 17.209], [7.28, 0.549, 22.726], [2.023, 4.394, 23.205], [8.949, 4.717, 21.108], [0.243, 0.458, 19.588], [3.956, 1.161, 15.495], [5.389, 3.663, 19.205], [5.651, 9.863, 21.049], [9.018, 4.392, 23.206], [7.258, 5.803, 22.726], [0.37, 5.572, 20.618], [3.695, 0.582, 20.457], [1.496, 7.824, 16.347], [5.515, 4.396, 23.209], [2.025, 2.958, 24.733], [7.178, 5.021, 19.369], [2.022, 8.208, 24.734], [2.092, 9.665, 21.093], [9.332, 1.511, 16.863], [4.051, 7.294, 19.056], [7.277, 8.527, 22.923], [5.896, 7.215, 16.617], [5.518, 5.764, 24.687], [8.969, 9.768, 21.121], [3.76, 0.547, 22.721], [8.307, 6.756, 16.964], [5.523, 9.638, 23.205], [5.515, 2.956, 24.733], [1.6, 7.112, 20.446], [3.774, 8.523, 22.915], [5.187, 1.886, 20.196], [3.767, 1.807, 24.302], [10.172, 10.338, 17.616], [3.77, 3.271, 22.908], [5.296, 4.607, 21.058], [7.272, 7.056, 24.31], [0.275, 8.527, 22.913], [0.277, 5.804, 22.721], [7.265, 3.276, 22.914], [0.333, 8.784, 20.516], [0.275, 7.06, 24.304], [2.024, 9.644, 23.207], [3.777, 5.8, 22.724], [7.427, 8.7, 17.282], [8.078, 10.195, 18.597], [10.061, 5.502, 18.758], [7.268, 1.81, 24.304], [9.028, 8.206, 24.736], [6.849, 7.953, 19.177], [2.708, 1.19, 18.676], [1.45, 10.452, 16.574], [8.788, 2.039, 20.625], [3.645, 6.945, 16.831], [0.376, 1.787, 20.702], [9.229, 9.026, 16.456], [6.863, 5.692, 16.51], [3.049, 1.733, 17.096], [5.445, 7.24, 21.117], [1.981, 1.828, 21.08], [7.901, 2.458, 16.887], [6.047, 9.88, 16.487], [4.849, 10.166, 15.265], [3.433, 8.958, 15.387], [2.051, 2.853, 16.387], [4.404, 9.726, 19.032], [5.247, 8.396, 19.768], [7.262, 2.408, 18.577], [0.598, 5.394, 16.231], [5.819, 4.599, 17.267], [0.278, 3.256, 19.798], [5.579, 10.15, 13.877], [2.087, 4.67, 21.151], [4.931, 3.548, 15.315], [6.686, 5.172, 14.986], [4.459, 2.598, 17.477], [9.354, 7.212, 20.78]]}, "structure_after_r2SCAN": {"cell_angstrom": [10.5, 10.5, 30.0], "elements": "Si Si O O O Si O Si Si O O Si O O Si O O O O O O Si O O Si Si Si Si O O O Si O O O O Si O Si O O O O O Si O O O Si O O Si O Si O O Si O O O Si O Si O O O O O Si O Si O O O O Hf O Hf O Hf O O Hf O Hf Hf O O Hf O O O Hf O Hf O Hf O O O Hf O Hf O Hf Hf O Hf O O O O O O O O O O O O Hf O O O O Hf Hf O O Hf O O O Hf Hf Hf O Hf O O Hf O O O O O Y V O V V O O V O V O O O V O O O O O O Y O O O", "tags": "01101100010001111011011010111101100111011111110010010011101000001100010021211111222212222112121221111122111221211121212122121212122221222111221111111111111111111111111111", "positions_angstrom": [[5.265, 9.789, 6.32], [7.58, 5.75, 9.337], [1.574, 6.392, 13.574], [4.364, 3.748, 6.725], [8.693, 5.321, 10.461], [1.132, 6.65, 12.08], [2.082, 4.79, 7.375], [4.171, 7.804, 8.333], [0.012, 1.104, 7.047], [4.997, 7.367, 12.164], [4.382, 6.175, 8.053], [0.307, 8.926, 6.055], [2.952, 1.602, 7.53], [9.982, 1.43, 13.427], [9.103, 8.345, 11.522], [8.211, 3.351, 13.202], [6.714, 5.366, 12.295], [5.263, 8.869, 7.697], [10.012, 3.186, 11.319], [9.463, 9.789, 12.152], [6.665, 4.502, 8.846], [3.789, 8.157, 11.41], [1.79, 2.927, 9.274], [0.81, 10.486, 6.159], [0.135, 10.534, 12.973], [8.231, 9.89, 6.292], [1.668, 9.661, 15.59], [6.472, 6.855, 11.707], [3.273, 4.112, 13.41], [1.367, 0.355, 11.993], [0.596, 0.721, 8.545], [6.929, 3.759, 12.352], [0.208, 3.87, 13.817], [3.448, 6.298, 5.684], [4.139, 8.991, 5.394], [7.642, 7.906, 12.098], [2.895, 0.468, 11.532], [6.902, 2.998, 10.907], [2.056, 1.378, 8.863], [3.726, 9.666, 11.98], [9.219, 8.302, 9.901], [0.77, 9.686, 14.232], [6.54, 6.743, 10.09], [5.565, 3.244, 13.116], [10.138, 4.562, 10.456], [3.54, 1.821, 12.096], [1.498, 8.148, 5.264], [10.365, 4.466, 8.852], [9.77, 2.954, 12.928], [6.758, 9.815, 5.634], [2.825, 8.132, 7.475], [5.807, 3.448, 9.779], [8.307, 6.558, 8.145], [2.994, 7.885, 5.867], [4.142, 8.186, 9.855], [2.889, 0.522, 9.917], [4.101, 3.316, 12.284], [8.932, 0.849, 6.684], [10.207, 7.379, 12.148], [9.318, 9.075, 5.366], [3.603, 5.219, 6.945], [0.397, 2.699, 6.936], [4.455, 2.186, 7.331], [5.073, 0.924, 6.494], [4.533, 3.894, 10.775], [0.87, 5.383, 11.099], [5.297, 2.321, 8.73], [10.45, 8.149, 7.474], [1.056, 3.74, 8.045], [2.32, 7.53, 11.443], [9.045, 8.014, 8.303], [8.076, 9.159, 7.725], [1.792, 6.627, 24.606], [3.563, 5.799, 18.821], [8.788, 6.627, 24.603], [1.452, 4.964, 14.872], [-0.225, 9.3, 18.454], [3.442, 6.832, 20.559], [3.238, 5.627, 15.7], [7.335, 1.28, 20.332], [8.781, 3.817, 24.662], [1.786, 1.376, 24.612], [0.039, 2.668, 24.24], [0.043, 1.415, 22.657], [8.56, 4.53, 19.265], [8.794, 10.506, 23.143], [8.792, 1.378, 24.614], [0.038, 4.141, 22.854], [3.54, 7.916, 24.238], [8.115, 4.9, 17.018], [6.612, 2.904, 15.707], [5.289, 9.066, 24.666], [7.256, 7.262, 20.67], [5.285, 1.376, 24.599], [10.147, 7.417, 17.113], [7.047, 1.409, 22.656], [1.79, 5.254, 23.135], [8.716, 5.548, 21.042], [0.017, 1.267, 19.519], [3.777, 1.846, 15.519], [5.129, 4.528, 19.128], [5.419, 10.717, 21.007], [8.785, 5.252, 23.137], [7.026, 6.663, 22.656], [0.154, 6.384, 20.563], [3.484, 1.378, 20.394], [1.467, 8.306, 16.494], [5.283, 5.256, 23.139], [1.792, 3.818, 24.663], [6.952, 5.825, 19.302], [1.79, 9.069, 24.664], [1.861, 10.481, 21.016], [9.181, 2.445, 17.026], [3.784, 8.297, 19.059], [7.044, 9.387, 22.854], [5.733, 7.933, 16.586], [5.285, 6.624, 24.617], [8.747, 10.591, 21.049], [3.528, 1.407, 22.651], [8.169, 7.573, 16.81], [5.29, 10.498, 23.135], [5.282, 3.817, 24.663], [1.362, 7.933, 20.316], [3.541, 9.383, 22.846], [4.794, 2.818, 20.143], [3.535, 2.667, 24.232], [10.003, 11.123, 17.471], [3.537, 4.131, 22.838], [5.023, 5.479, 20.96], [7.039, 7.916, 24.24], [0.043, 9.387, 22.844], [0.044, 6.664, 22.651], [7.032, 4.137, 22.844], [0.088, 9.596, 20.386], [0.042, 7.92, 24.234], [1.791, 10.504, 23.137], [3.544, 6.66, 22.655], [7.273, 9.499, 17.188], [7.839, 11.001, 18.521], [9.889, 6.219, 18.683], [7.035, 2.67, 24.234], [8.795, 9.066, 24.666], [6.671, 8.722, 19.1], [2.482, 1.769, 18.598], [1.252, 10.98, 16.465], [8.554, 2.84, 20.566], [3.597, 7.241, 16.979], [0.164, 2.557, 20.664], [8.951, 10.007, 16.269], [6.713, 6.441, 16.423], [2.857, 2.408, 17.068], [5.253, 8.104, 21.062], [1.774, 2.633, 21.003], [7.67, 3.246, 16.904], [5.894, 10.606, 16.354], [4.627, 10.823, 15.207], [3.297, 9.573, 15.353], [1.673, 3.382, 16.438], [4.482, 10.675, 18.898], [5.092, 9.279, 19.668], [6.962, 3.227, 18.574], [0.195, 5.968, 16.018], [5.551, 5.405, 17.154], [0.045, 4.054, 19.8], [5.3, 10.852, 13.793], [1.899, 5.532, 21.071], [4.781, 4.187, 15.171], [6.522, 5.94, 14.893], [4.143, 3.433, 17.463], [9.13, 8.023, 20.689]]}, "run_times": ["melt and quench of 2 cells with the learned potential PET-MAD, 64 runs (170 atoms): 2,615 to 6,395 s each on 4 vCPUs (AMD EPYC, Intel Xeon).", "r²SCAN relaxation, 128 runs (170 atoms): 99 to 728 s each on 16 vCPUs (AMD EPYC, Intel Xeon).", "HSE06 single point, 4 runs (170 atoms): 606 to 1,028 s each on 16 vCPUs (AMD EPYC, Intel Xeon)."]}